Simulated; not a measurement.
{"formula": "Mg5Al2", "space_group": "C2/m", "property": "plasma frequency and Fermi velocity", "method": {"name": "r²SCAN", "program": "The DFT code and BoltzTraP2 26.3.1", "known_error": "In our tests on 28 metals, its plasma frequencies missed the measured ones by 13% in the median and were mostly too high, most of all in the magnets Fe and FeSn, at 1.7 and 2.6 times the measured."}, "notes": ["BoltzTraP2 interpolated the bands from 8441 irreducible k-points. The sums over the Fermi surface are at 300 K, without spin–orbit coupling. The plasma frequency is Drude's, unscreened. All electrons are taken to have one mean free path λ, which isn't calculated. Correlations that make electrons heavier are left out."], "caution": "The crystal's structure or ground state is in some doubt; see the notes after the results.", "structure": {"cell": {"a": 9.636, "b": 4.364, "c": 6.871, "beta": 97.9}, "sites": [["Mg", "2a", 0, 0, 0], ["Mg", "4i", 0.1397, 0, 0.4287], ["Mg", "4i", 0.286, 0, 0.8574], ["Al", "4i", 0.4286, 0, 0.2945]], "relaxed_in": "r²SCAN", "starting_structure": "a calculated one from the Alexandria database"}, "values": {"plasma_frequency_eV": 7.24, "rms_fermi_velocity_1e5_m_per_s": 10.6, "resistivity_times_mean_free_path_1e-16_ohm_m2": 10.5, "lowest_plasma_frequency_eV": 6.6, "highest_plasma_frequency_eV": 7.75, "resistivity_times_mean_free_path_along_best_axis_1e-16_ohm_m2": 9.45, "resistivity_times_mean_free_path_along_worst_axis_1e-16_ohm_m2": 12.1}, "ground_state": {"method": "r²SCAN", "program": "dft", "energy_above_hull_meV_per_atom": 39, "magnetic_order": "none"}, "notes_on_the_results": {"notes": ["The plasma frequency is 7.75 eV at 18° from [101], 7.32 along b and 6.60 along [10−1], with a root mean square of 7.24. On their own k-mesh, these sums have 0.36 states per eV and atom at the Fermi level.", "The resistivity times λ is 9.45 × 10⁻¹⁶ Ω m² at 21° from [101], 10.2 along b and 12.1 at 2° from [10−1], with a harmonic mean of 10.5.", "The remaining notes are on the crystal's structure and ground state.", "Another structure of this formula, one built by analogy with a form of Mg₅Ga₂, in space group Ibam, lies 5 meV per atom below the crystal."]}, "run_times": {"this_property": ["r²SCAN single point with band energies, 11 runs (7 atoms, 320 k-points): from 4 s (bands at 320 k-points) to 53 s (bands at 2,806 k-points) on 16 vCPUs, summing to 2.9 min.", "BoltzTraP2, band interpolation and Boltzmann transport, 4 runs (7 atoms, 6 bands): from 10 s (396 irreducible k-points) to 49 s (2,806 irreducible k-points) on 4 vCPUs (AMD EPYC), summing to 83 s.", "BoltzTraP2, band interpolation and Boltzmann transport (7 atoms, 6 bands, 8,441 irreducible k-points): 5.8 min on 32 vCPUs (AMD EPYC).", "Together these used 4.0 vCPU-hours."]}}